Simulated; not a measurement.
{"formula": "SrMgAgAl2", "space_group": "Imm2", "property": "plasma frequency and Fermi velocity", "method": {"name": "r²SCAN", "program": "The DFT code and BoltzTraP2 26.3.1", "known_error": "In our tests on 28 metals, its plasma frequencies missed the measured ones by 13% in the median and were mostly too high, most of all in the magnets Fe and FeSn, at 1.7 and 2.6 times the measured."}, "notes": ["BoltzTraP2 interpolated the bands from 306 irreducible k-points. The sums over the Fermi surface are at 300 K, without spin–orbit coupling. The plasma frequency is Drude's, unscreened. All electrons are taken to have one mean free path λ, which isn't calculated. Correlations that make electrons heavier are left out."], "values": {"plasma_frequency_eV": 5.09, "rms_fermi_velocity_1e5_m_per_s": 7.24, "resistivity_times_mean_free_path_1e-16_ohm_m2": 14.5, "lowest_plasma_frequency_eV": 4.61, "highest_plasma_frequency_eV": 5.62, "resistivity_times_mean_free_path_along_best_axis_1e-16_ohm_m2": 13.6, "resistivity_times_mean_free_path_along_worst_axis_1e-16_ohm_m2": 15.2}, "structure": {"cell": {"a": 4.433, "b": 4.548, "c": 11.593}, "sites": [["Sr", "2a", 0, 0, 0], ["Mg", "2b", 0, 0.5, 0.2497], ["Ag", "2a", 0, 0, 0.6139], ["Al", "2a", 0, 0, 0.3882], ["Al", "2b", 0, 0.5, 0.7514]], "relaxed_in": "r²SCAN", "starting_structure": "a calculated one from the Alexandria database"}, "ground_state": {"method": "r²SCAN", "program": "dft", "energy_above_hull_meV_per_atom": 22, "magnetic_order": "none"}, "notes_on_the_results": {"notes": ["The plasma frequency is 5.62 eV along c, 5.00 along b and 4.61 along a, with a root mean square of 5.09. On their own k-mesh, these sums have 0.44 states per eV and atom at the Fermi level.", "The resistivity times λ is 13.6 × 10⁻¹⁶ Ω m² along c, 14.8 along b and 15.2 along a, with a harmonic mean of 14.5."]}, "run_times": {"this_property": ["r²SCAN single point with band energies, 3 runs (5 atoms, 432 k-points): from 17 s (bands at 132 k-points) to 34 s (bands at 320 k-points) on 4 vCPUs (AMD EPYC), summing to 83 s.", "BoltzTraP2, band interpolation and Boltzmann transport, 2 runs (5 atoms, 4 bands): 9 s (306 irreducible k-points) and 14 s (132 irreducible k-points) on 4 vCPUs (AMD EPYC).", "Together these used 7.1 vCPU-minutes."]}}